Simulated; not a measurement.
{"material": "amorphous Ge₁₃Sb₇Se₈₀", "nominal_atomic_percent": {"Ge": 13.0, "Sb": 7.0, "Se": 80.0}, "how_its_cells_were_made": "A learned potential (a NEP) cooled 6 melts of about 100 atoms (starting temperature 1200 K) at 0.7 K/ps, under 0.3 GPa, and another, PET-MAD, annealed them. VASP, in r²SCAN+rVV10 without spin, then relaxed each glass's atoms and volume at 0 K. The melts were cooled under a load, which was chosen to bring six trial glasses near their measured densities. So fast a quench leaves more disorder than a real glass has, and the composition may really crystallise or unmix.", "cell": "Number 1 of 6. One cell's values scatter about the glass's.", "atoms_in_the_cell": {"Ge": 13, "Sb": 6, "Se": 78}, "structure": {"method": "A learned potential's quench, last relaxed in r²SCAN+rVV10 by our DFT code.", "cubic_cell_side_angstrom": 14.319, "positions_angstrom": {"Ge": [[1.97, 2.92, 5.46], [13.15, 8.83, 1.82], [1.91, 4.75, 8.26], [11.89, 12.17, 3.39], [1.2, 6.67, 5.37], [4.87, 5.76, 1.12], [8.2, 1.28, 12.5], [0.33, 8.36, 12.81], [9.63, 9.61, 1.93], [2.21, 0.11, 11.73], [3.4, 6.45, 12.8], [13.86, 0.6, 4.14], [3.7, 12.31, 14.06]], "Sb": [[5.95, 12.38, 7.41], [5.24, 3.26, 3.7], [7.4, 11.86, 14.06], [13.0, 13.4, 11.78], [11.08, 1.39, 14.27], [8.75, 4.51, 11.27]], "Se": [[8.42, 3.64, 6.75], [9.82, 7.99, 3.66], [8.18, 12.27, 6.03], [11.14, 13.17, 13.59], [4.17, 4.41, 7.62], [4.9, 13.41, 4.37], [8.49, 1.35, 0.53], [11.08, 11.6, 9.22], [9.71, 11.91, 2.54], [10.05, 4.38, 2.65], [2.38, 4.92, 4.24], [0.32, 3.36, 7.1], [1.48, 4.37, 10.57], [13.17, 6.64, 4.9], [11.66, 13.84, 9.56], [1.23, 0.38, 9.6], [3.8, 2.17, 6.81], [7.27, 1.7, 4.21], [3.67, 4.57, 11.38], [13.02, 10.12, 3.81], [2.53, 5.93, 0.63], [5.3, 9.43, 9.72], [5.67, 6.8, 13.45], [10.49, 2.22, 3.43], [6.33, 0.51, 8.31], [2.41, 13.87, 6.32], [13.46, 1.71, 12.09], [12.48, 6.66, 8.28], [7.5, 9.45, 1.01], [11.53, 13.03, 5.55], [5.25, 6.92, 3.18], [4.63, 0.21, 14.0], [8.94, 7.84, 10.29], [3.02, 10.2, 7.24], [8.06, 8.7, 5.02], [1.21, 1.65, 13.25], [9.02, 10.18, 6.59], [8.68, 5.43, 13.77], [10.0, 5.15, 5.9], [6.54, 14.29, 2.83], [10.75, 4.8, 0.39], [6.59, 5.39, 4.36], [11.93, 6.01, 11.87], [8.91, 10.91, 12.1], [12.55, 2.56, 4.57], [1.46, 10.3, 5.41], [2.15, 8.49, 4.13], [13.35, 6.55, 2.58], [10.26, 6.82, 7.54], [2.79, 11.78, 1.9], [5.21, 10.75, 13.17], [4.7, 11.39, 3.2], [7.14, 6.35, 10.2], [0.14, 10.55, 9.81], [1.76, 12.25, 12.69], [1.74, 1.35, 3.68], [12.47, 4.91, 9.85], [2.41, 8.29, 11.65], [13.83, 6.14, 13.25], [2.48, 12.94, 8.47], [10.38, 2.06, 11.83], [9.62, 1.57, 6.93], [1.54, 7.03, 7.69], [4.56, 0.24, 11.64], [13.2, 13.76, 2.17], [8.62, 0.63, 8.82], [11.31, 9.04, 0.34], [0.77, 9.41, 0.57], [5.7, 7.98, 7.9], [6.75, 2.9, 11.55], [5.0, 9.46, 6.18], [12.86, 10.55, 8.08], [7.6, 13.54, 11.63], [8.54, 8.6, 12.51], [6.88, 11.11, 9.57], [13.1, 9.69, 11.58], [13.92, 13.45, 6.0], [5.73, 3.59, 1.15]]}}, "density": {"method": "The volume that VASP's r²SCAN+rVV10 gave after the learned potential's quench.", "known_error": "It was about 4% under the measured density in 32 chalcogenide glasses and films.", "g_per_cm3": 4.43}, "thermal_conductivity": {"method": "Calculated by the harmonic theory of Allen and Feldman, in r²SCAN+rVV10 without spin, by our plane-wave PAW DFT code. That relaxed the cell's atoms again at its volume, to 0.003 eV/Å, and found its force constants by perturbation theory, at 300 eV and Γ. They were interpolated to 4×4×4 wavevectors. The long-ranged forces of the Born charges are left out in this cell, where the filled and empty levels at that k-point, which may be a defect's, lie within 0.5 eV, and the levels there are smeared by 0.05 eV. A mode's diffusivity sums its couplings to the others by the heat flux, and we gave that sum's delta function a Gaussian's standard deviation of 0.36 meV, which is four spacings of the lower half of the modes. The modes have Bose–Einstein statistics, and the structure is frozen at every temperature. Anharmonicity, the long free paths of sound waves, any electrons' heat and a film's interfaces are left out.", "known_error": "It usually reads low, and it failed its check on changes. For about 35 chalcogenide glasses and films at room temperature, it gave a median of about 0.75 of the measured value, and 0.6 to 1.15 for eight in ten. Most bulk selenides read about 0.7, as did Ge₂Sb₂Te₅, the best-measured film, while one laboratory's films and two Te-rich glasses mostly read high. It followed the changes among bulk Ge–Ga–Se glasses, but among like tellurides it did worse than assuming none. Other temperatures are unchecked, and many such glasses soften or crystallise below 600 K.", "at_300_k_w_per_m_k": 0.136, "along_x_y_and_z_at_300_k_w_per_m_k": [0.14, 0.139, 0.13], "by_temperature_w_per_m_k": {"100 K": 0.126, "150 K": 0.132, "200 K": 0.134, "250 K": 0.135, "300 K": 0.136, "400 K": 0.137, "500 K": 0.137, "600 K": 0.137}}, "run_times": ["r²SCAN+rVV10 relaxation, perturbation theory and Allen–Feldman sums in our DFT code (97 atoms): 910 s on 16 vCPUs (AMD EPYC)."]}